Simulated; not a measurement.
{"formula": "Sr2Au3InAl4", "space_group": "P-4m2", "property": "orbital make-up of the electronic states", "method": {"name": "r²SCAN, with Löwdin's projections of the states", "program": "our DFT code", "known_error": "In our tests on 61 crystals, our DFT code and VASP agreed within 0.05 eV on a centre and 1 point on a share nine times in ten, but another choice of orbitals often changes a share by 10 to 60% of itself, and typically moves a centre by 0.1 eV, or by 0.3 for an early metal's d and 0.7 for a metal's p."}, "notes": ["Our DFT code projects the states on free atoms' orbitals, made orthogonal by Löwdin's method, and our own script averages over energy, so counts and shares are approximate.", "A shell's centre is the mean energy of the middle 80% of its filled states, over all its element's atoms, and its marks are the means around their 10% and 90% points. Its count includes its share of the bonds, so a formally empty shell has one too.", "Energies are from the Fermi level, and states are counted down to −12 eV, or −17 for In 5s, In 5p and Al 3p. A shell may have gaps between its marks, so its centre is a mean and needn't be a level. Weight in a distant band can pull a mark far out, and the centre too.", "Densities of states are of both spins, and are converged to about 5%, except beside narrow peaks and in dips. Those at the Fermi level are averaged over about 0.1 eV, so beside a steep edge they take in its tail.", "The rest of the states lies in shells that aren't named, such as most elements' outer s, or in no orbital, as between the atoms. Most metals' empty p shells aren't projected on, so their neighbours' counts and shares take in part of that weight.", "The empty d shell of Sr is projected on for the shares, and not for the counts.", "The d shell of Sr is wide enough to take in part of the neighbours' states, so its weight at the Fermi level can be too high.", "These states are calculated without spin–orbit coupling, which would split Au 5d and In 5p."], "structure": {"cell": {"a": 4.465, "c": 10.965}, "sites": [["Sr", "2g", 0, 0.5, 0.2549], ["Au", "1a", 0, 0, 0], ["Au", "2g", 0, 0.5, 0.6231], ["In", "1b", 0.5, 0.5, 0], ["Al", "1c", 0.5, 0.5, 0.5], ["Al", "1d", 0, 0, 0.5], ["Al", "2g", 0, 0.5, 0.8554]], "relaxed_in": "r²SCAN", "starting_structure": "a calculated one from the Alexandria database"}, "values": {"filled_shells": {"Au 5d": {"electrons_per_atom": 9.6, "centre_eV": -5.31, "lower_mark_eV": -6.2, "upper_mark_eV": -4.1}, "In 5s": {"electrons_per_atom": 1.1, "centre_eV": -6.16, "lower_mark_eV": -8.8, "upper_mark_eV": -2.0}, "In 5p": {"electrons_per_atom": 2.5, "centre_eV": -3.21, "lower_mark_eV": -7.0, "upper_mark_eV": -0.7}, "Al 3p": {"electrons_per_atom": 2.5, "centre_eV": -2.86, "lower_mark_eV": -6.8, "upper_mark_eV": -0.4}}, "states_at_the_fermi_level_per_eV_per_atom": 0.42, "mean_states_per_eV_per_atom_in_ranges_from_the_fermi_level": {"−1.5 to 0 eV": 0.44, "−0.3 to 0 eV": 0.43, "0 to 0.3 eV": 0.39, "0 to 1.5 eV": 0.31}, "shares_at_the_fermi_level_percent": {"Al 3p": 46, "Sr 4d": 25, "In 5p": 7, "Au 5d": 6, "In 5s": 1, "the rest": 15}, "states_at_the_fermi_level_per_eV_per_atom_of_its_element": {"Sr 4d": 0.53, "Au 5d": 0.089, "In 5s": 0.043, "In 5p": 0.27, "Al 3p": 0.48}}, "ground_state": {"method": "r²SCAN", "program": "our DFT code", "energy_above_hull_meV_per_atom": 28, "magnetic_order": "none"}, "notes_on_the_results": {"notes": ["Within 1.5 eV of the Fermi level the density of states, per eV and atom and averaged over about 0.1 eV, is highest (0.52) at −0.60 eV. It stays above half of that from −2.68 to +1.28 eV, which reaches beyond those 1.5 eV. Within 1.5 eV of the Fermi level it is lowest (0.22) at the upper end of that range."]}, "run_times": {"this_property": ["Our DFT code, r²SCAN single point with density of states, 2 runs (10 atoms, 256 k-points, 1,350-point k-mesh for the density of states): 27 to 33 s each on 16 vCPUs (AMD EPYC).", "Of these, the runs added for the analysis of the shells (methods run: r²SCAN) used 7.2 vCPU-minutes.", "Of these, the runs added for the analysis of the Fermi level (methods run: r²SCAN) used 8.8 vCPU-minutes.", "A calculation may also rest on runs that weren't added for it."]}}